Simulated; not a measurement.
{"formula": "Ti2NbPt3", "space_group": "Imma", "property": "electric field gradients and quadrupole couplings", "method": {"name": "r²SCAN", "program": "dft", "known_error": "These runs use the DFT code's usual PAW data, as the ground state did."}, "notes": ["The gradients are for atoms at rest. Vzz is the tensor's principal value of largest size. A coupling is the size of eQVzz/h, for the isotope's tabulated quadrupole moment Q (Stone, IAEA, INDC(NDS)-0833, 2021). A site's number counts its element's sites in the structure's order.", "Spin–orbit coupling is left out, which can move the gradients at and beside Pt. In our tests it moved some heavy elements' by next to nothing, and Bi's in Bi₂Se₃ by over half.", "The gradients are those of the magnetic state, whose order, uneven filling of the orbitals or slight distortion can give a site a gradient or an asymmetry that the structure's symmetry forbids. Where it makes a site's atoms differ, the largest is given. An NQR line leaves out the hyperfine field of that order, which would split it.", "The remaining notes are on the crystal's structure and ground state.", "r²SCAN can give a metal moments that are too large, or that the real one lacks, and can choose the wrong order."], "caution": "Some of these results are doubtful; see the notes after them.", "values": {"sites": {"Ti1": {"Vzz_1e21_V_per_m2": -0.61, "asymmetry": 0.18, "isotope": "49Ti", "quadrupole_coupling_size_MHz": 3.66, "highest_NQR_line_MHz": 0.781}, "Ti2": {"Vzz_1e21_V_per_m2": 0.45, "asymmetry": 0.72, "isotope": "49Ti", "quadrupole_coupling_size_MHz": 2.69, "highest_NQR_line_MHz": 0.544}, "Nb": {"Vzz_1e21_V_per_m2": 0.76, "asymmetry": 0.19, "isotope": "93Nb", "quadrupole_coupling_size_MHz": 5.9, "highest_NQR_line_MHz": 0.981}, "Pt1": {"Vzz_1e21_V_per_m2": -7.69, "asymmetry": 0.09, "Vzz_axis": "at 60° to its shortest bond (to Ti)"}, "Pt2": {"Vzz_1e21_V_per_m2": -7.43, "asymmetry": 0.13, "Vzz_axis": "at 46° to its shortest bond (to Ti)"}}}, "structure": {"cell": {"a": 3.974, "b": 7.925, "c": 11.9}, "sites": [["Ti", "4e", 0, 0.25, 0.165], ["Ti", "4e", 0, 0.25, 0.5056], ["Nb", "4e", 0, 0.25, 0.8291], ["Pt", "4a", 0, 0, 0], ["Pt", "8h", 0, 0.0083, 0.3342]], "relaxed_in": "r²SCAN", "starting_structure": "a calculated one from the Alexandria database"}, "ground_state": {"method": "r²SCAN", "program": "dft", "energy_above_hull_meV_per_atom": 21, "magnetic_order": "ferromagnetic", "kind_of_order_is_decided_in_this_method": false}, "notes_on_the_results": {"notes": ["By Löwdin's projections in the DFT code, Pt1's d orbitals hold 8.88 electrons, and dxy + dx²−y² − (dxz + dyz)/2 − dz² is 0.00, with z along the axis of Vzz; Pt2's d orbitals hold 8.88 electrons, and dxy + dx²−y² − (dxz + dyz)/2 − dz² is 0.00, with z along the axis of Vzz. These counts move charge from anions to cations, so they compare only between sites with like neighbours, and to about 0.03 electron. A positive imbalance makes Vzz more positive, but uneven p orbitals, which aren't counted, often outweigh it.", "The gradient at Pt1 and Pt2 is what is left of large parts that cancel.", "At Ti1, Ti2 and Nb, a coarser mesh of k-points may change the gradient by up to a quarter, or by 0.04 × 10²¹ V/m² where it is small.", "We haven't compared a gradient at Pt1 and Pt2 with measurement, so the known error doesn't cover it.", "The remaining notes are on the crystal's structure and ground state.", "The magnetic order is undecided, since the lowest states are too close to rank with confidence."]}, "run_times": {"this_property": ["r²SCAN single point with electric field gradients (12 atoms, 1,080 k-points, spin-polarised): 2.8 min on 16 vCPUs (Intel Xeon).", "r²SCAN single point with electric field gradients on a coarser k-mesh as a check (12 atoms, 540 k-points, spin-polarised): 4.0 min on 4 vCPUs (Intel Xeon).", "r²SCAN single point (12 atoms, 540 k-points, spin-polarised): 70 s on 16 vCPUs (AMD EPYC).", "Together these used 79 vCPU-minutes."]}}